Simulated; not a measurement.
{"formula": "Tl2CrPu3O12", "space_group": "C2/m", "property": "magnetic ground state among collinear orders", "method": {"name": "r²SCAN+U (U = 1 eV on Cr and 1 eV on Pu)", "program": "dft", "known_error": "On oxides and halides with a U in our tests, it told rightly whether a magnet has a net moment or is an antiferromagnet in 158 of 184, missed measured ordered moments by 0.3 μB on average, and gave an order to 10 of 11 that really have none."}, "notes": ["The moments are spins alone, and a site's is that within a sphere whose radius is about 0.4 of its atom's shortest bond.", "A label such as Pu2 counts that element's sites, in the structure's order.", "The values with spin–orbit coupling rest on a further run, with no atom moved and the spins started along c. All the others leave it out. A small change in an actinide's spin doesn't show that the coupling matters little.", "The moments on plutonium are the spins alone, without the orbital moment, which opposes the spin and is usually as large or larger. The real moments on plutonium, and their order, may be quite different, or they may vanish.", "In our tests on oxides, the gap in r²SCAN with a U missed measured ones by 0.5 eV on average, and was about as often too wide as too narrow.", "With spin–orbit coupling a gap in r²SCAN+U is usually too narrow, so it needn't be nearer the real one than the gap without.", "With a U, an order of the d orbitals can distort a crystal far more than it really does."], "caution": "Some of these results are doubtful; see the notes after them.", "values": {"magnetic_order": "ferromagnetic", "kind_of_order_is_decided_in_this_method": true, "net_moment_μB_per_formula_unit": 8.0, "magnetisation_T": 0.33, "site_moments_μB": {"Cr": 2.28, "Pu2": 1.25, "Pu1": 2.62, "O4": -0.13, "O1": -0.16, "O3": -0.08, "O2": -0.08}, "with_spin_orbit": {"sizes_of_spin_moments_μB": {"Cr": 2.28, "Pu": {"from": 1.14, "to": 2.5}, "O": 0.1}, "net_spin_moment_μB_per_formula_unit": 7.81}, "without_it_on_the_same_k_points": {"sizes_of_spin_moments_μB": {"Cr": 2.28, "Pu": {"from": 1.25, "to": 2.62}, "O": 0.11}, "net_spin_moment_μB_per_formula_unit": 8.0}, "list_of_orders": [{"order": "parallel spins", "energy_meV_per_magnetic_atom": 0}, {"order": "spins opposed in half of the Cr–Pu1 pairs at 3.61 Å, half of the Pu1–Pu2 pairs at 3.62 Å, none of the Cr–Pu2 pairs at 3.64 Å and none of the Pu2–Pu2 pairs at 3.89 Å", "energy_meV_per_magnetic_atom": 7.4}, {"order": "spins opposed in all of the Cr–Pu1 pairs at 3.61 Å, all of the Pu1–Pu2 pairs at 3.62 Å, none of the Cr–Pu2 pairs at 3.64 Å and none of the Pu2–Pu2 pairs at 3.89 Å", "energy_meV_per_magnetic_atom": 15.9}, {"order": "Cr opposed to Pu (spins opposed in all of the Cr–Pu1 pairs at 3.61 Å, none of the Pu1–Pu2 pairs at 3.62 Å, all of the Cr–Pu2 pairs at 3.64 Å and none of the Pu2–Pu2 pairs at 3.89 Å)", "energy_meV_per_magnetic_atom": 37}]}, "structure": {"cell": {"a": 12.221, "b": 7.784, "c": 7.23, "beta": 125.85}, "sites": [["Tl", "4i", 0.3647, 0, 0.1327], ["Cr", "2a", 0, 0, 0], ["Pu", "2c", 0, 0, 0.5], ["Pu", "4f", 0.25, 0.25, 0.5], ["O", "4i", 0.0701, 0, 0.8102], ["O", "4i", 0.2233, 0, 0.608], ["O", "8j", 0.0939, 0.2943, 0.4796], ["O", "8j", 0.1374, 0.1753, 0.1779]], "relaxed_in": "r²SCAN+U (U = 1 eV on Cr and 1 eV on Pu)", "starting_structure": "a calculated one from the Alexandria database"}, "ground_state": {"method": "r²SCAN+U", "program": "dft", "energy_above_hull_meV_per_atom": 213}, "notes_on_the_results": {"notes": ["By their coarse meshes of k-points, the list's energies can be several meV off.", "The crystal's relaxation moved far from the starting structure.", "The crystal's relaxation began in space group R-3m with 18 atoms in the primitive cell, and didn't keep that symmetry.", "This is the lowest state found from 18 collinear starts. The list's distances and energies, per Cr or Pu atom, are from rougher runs with fewer k-points, on the structure relaxed from parallel spins. With the two compared states relaxed and with the full k-points, the best other state lies 6.7 meV per Cr or Pu atom higher. The list leaves out further states, from +17.1 up.", "The electrons with a U may settle in several states, and this is the lowest that a search found in this cell. The orbitals with a U have less symmetry than the starting structure, and the atoms were free to follow."]}}